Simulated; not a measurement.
{"property": "core-level binding energies and their shifts (XPS)", "surface": "bare Cu(111)", "species": "Al2Cl6 (aluminium trichloride dimer), adsorbed whole. 1 of its Al is bonded to 3 Cu of the surface; 3 of its Cl are each bonded to 1 Cu of the surface. Within the adsorbate 1 Al–Cl bond opened.", "structure_from": "r²SCAN+rVV10 in our DFT code relaxed it, after a search with a learned potential. It's the lowest structure found in which the adsorbate stays whole, but the search also met a lower product of a reaction. In that functional it lies at -1.77 eV from the clean slab and the free adsorbate.", "series": ["Core levels after adsorption of Al2Cl6 on the metals, nitrides and oxides that meet in selective deposition, changing the surface"], "slab": "The slab was cut from the bulk crystal, with 4 atomic layers. The lowest 2 are held at the bulk's places. Here its cell has 64 Cu, 2 Al and 6 Cl in all, on 0.88 nm², which makes 1.14 of the added species per nm².", "definition": "A binding energy is the energy that takes one electron out of that atom's core shell, with the other electrons relaxed and the nuclei held, as in the main line of an X-ray photoelectron spectrum (XPS). It counts from the Fermi level. For a shift from a gas, the clean face's work function is added. A shift is this line less the other, so that a positive one is a higher binding energy. Its initial-state part is the change in the depth of the shell's Kohn–Sham level without a hole, and its final-state part is the rest, which is negative where the hole is better screened. Satellites, multiplets and vibrations are left out.", "method": "Plane-wave PAW DFT in VASP 6.6.1, in r²SCAN, RPBE and PBEsol, all on that one structure, with a cutoff of 450 eV, real-space projectors, Gaussian smearing of 0.15 eV, a shifted 4×4 mesh, and the Coulomb kernel cut off across the vacuum. The PAW files are Cu, Al_GW and Cl_GW. Each energy is the difference of two self-consistent total energies, with and without the hole (ΔSCF). The hole is spherical and has no spin, and the rest of the core is frozen. The runs have no spin. The electron goes to the Fermi level. Our own classical correction, for a charge and its mirror image with the calculated dipole, takes out the repulsion of the hole's periodic images. Charges are Bader's, from critic2, and count the hole's own. They're only a rough guide to a shift, since a hole makes its atom's basin swell, and the border between two atoms of one element moves easily. So a species' gain of Bader electrons overstates what the hole draws from the slab, most of all where its atom is bonded to the surface. A bond here is a distance within about 0.4 Å of the sum of two covalent radii.", "scale": "The calculation gives only differences, so each functional is made to match one measured line of each element, which no shift depends on: Al 2p3/2 at 72.7 eV from the Fermi level in aluminium (as given by Preobrajenski et al., 2021); Cl 2p3/2 at 207.39 eV in HCl gas (as given by Beach, 1985); Cu 2p3/2 at 932.7 eV from the Fermi level in copper (as given by the X-Ray Data Booklet).", "known_errors": "Our lab check was on faces of metals, clean and with atoms or small molecules. r²SCAN missed 19 measured shifts of the substrate's own top atoms by 0.07 eV on average, or 20% of their mean size (RPBE by 0.06 eV and PBEsol by 0.06 eV), and by 0.1 at most, and had the right sign in 15 of the 15 of 0.2 eV or more. It missed 34 binding energies by 0.20 eV on average, or 0.05% (RPBE by 0.26 eV and PBEsol by 0.27 eV), and by 0.7 at most. In a change of those from one species or surface to another it missed by 0.29 eV, or 23% of the changes' mean size. That met our own marks. It had no case like this one, with such a species on this sort of substrate, so these values' errors may be larger. The scale of Al is set in a metallic crystal, and carries over to other materials less well. On such scales r²SCAN's binding energies of gases were off from measurements by -0.1 to +0.1 eV for Sn, -1.2 to -0.3 eV for Ti, -1.1 to -0.3 eV for Cr, +0.3 to +0.4 eV for Fe and +0.2 to +0.9 eV for Co (at most 0.3%), and no other element was tested. A distance between such a line and another element's has that error too, and shifts between like compounds should be surer. On the molecules by which we chose the PAW files, r²SCAN's shifts differed on average from those of all-electron PySCF, whose whole core relaxes, by 0.15 eV for Al (6%; 6 molecules; 0.09 eV in the final-state part alone), 0.09 eV for Cl (3%; 7 molecules; 0.03 eV in the final-state part alone) and 0.09 eV for Cu (16%; 3 molecules; 0.10 eV in the final-state part alone). In tests on Al, Cu or Ru, a line moved by 0.02 eV on average and 0.07 at most with the holes twice as far apart, at the same coverage (6 holes, in PBEsol); by 0.01 eV on average and 0.02 at most with a finer k-mesh (6 holes, in PBEsol); by 0.04 eV on average and 0.14 at most with a cutoff of 600 eV and exact projectors (6 holes, in r²SCAN). At the top of a tall species the holes' distance moved one by 0.11 eV. No thicker slab of a metal was tested. No shift of a surface species from a free molecule was checked against measurements, and such a one also has the error of the face's vacuum level. The lines are for this coverage, and include the field of the species in the other cells. In three PBEsol tests outside metals, a quarter of the coverage moved a line by 0.14 to 0.37 eV, or 14 to 27% of the species' change to the vacuum level. A line also depends on its structure: bonds 0.02 Å shorter moved one molecule's Hf 4f by 0.22 eV.", "doubts_on_the_structure": ["It counts as whole, but has 1 Al–Cl bond stretched by over 18%, and so has gone part of the way to a reaction."], "substrate": {"about": "Its own lines are of a hole in a supercell of 64 atoms of the bulk crystal, at the slab's calculated lattice. The scales' crystals have lattices of their own, so even a pure metal's line can differ a little from the one that sets its scale.", "binding_energy_eV": {"Cu 2p3/2": {"r²SCAN": 932.8, "RPBE": 932.81, "PBEsol": 932.81}}, "clean_face's_work_function_eV": {"r²SCAN": 4.85, "RPBE": 4.61, "PBEsol": 4.92}, "work_function_with_the_species_in_r²SCAN_eV": 5.47}, "lines": [{"line": "Al 2p3/2", "atom": "Al1", "which_is": "Al in Al2Cl6, bonded to 3 Cl, and to 3 Cu of the surface", "atoms_like_it_with_itself": 1, "bond_lengths_ang": {"Cl": [2.18, 2.2, 2.34], "surface Cu": [2.5, 2.56, 2.62]}, "height_over_the_clean_face's_outermost_heavy_atom_ang": 2.1, "binding_energy_eV": {"r²SCAN": 74.09, "RPBE": 74.02, "PBEsol": 73.95}, "shifts": [{"from": "free Al2Cl6's Al bonded to 4 Cl", "eV": {"r²SCAN": -3.67, "RPBE": -3.69, "PBEsol": -3.45}, "initial-state_part_in_r²SCAN_eV": -0.87, "final-state_part_in_r²SCAN_eV": -2.8}], "in_r²SCAN": {"bader_charge_without_and_with_the_hole_e": [1.97, 1.5], "species'_gain_of_bader_electrons_with_the_hole": 1.22, "correction_for_the_hole's_images_already_included_eV": -0.01}}, {"line": "Cl 2p3/2", "atom": "Cl2", "which_is": "Cl in Al2Cl6, bonded to Al, and to Cu of the surface", "atoms_like_it_with_itself": 1, "bond_lengths_ang": {"Al": [2.2], "surface Cu": [2.6]}, "height_over_the_clean_face's_outermost_heavy_atom_ang": 2.6, "binding_energy_eV": {"r²SCAN": 198.55, "RPBE": 198.56, "PBEsol": 198.53}, "shifts": [{"from": "free Al2Cl6's Cl bonded to Al", "eV": {"r²SCAN": -2.76, "RPBE": -2.89, "PBEsol": -2.7}, "initial-state_part_in_r²SCAN_eV": -0.01, "final-state_part_in_r²SCAN_eV": -2.75}], "in_r²SCAN": {"bader_charge_without_and_with_the_hole_e": [-0.74, -0.08], "species'_gain_of_bader_electrons_with_the_hole": 0.59, "correction_for_the_hole's_images_already_included_eV": -0.03}}, {"line": "Cl 2p3/2", "atom": "Cl3", "which_is": "Cl in Al2Cl6, bonded to Al, and to Cu of the surface", "atoms_like_it_with_itself": 2, "bond_lengths_ang": {"Al": [2.17], "surface Cu": [2.56]}, "height_over_the_clean_face's_outermost_heavy_atom_ang": 2.5, "binding_energy_eV": {"r²SCAN": 199.24, "RPBE": 199.22, "PBEsol": 199.17}, "shifts": [{"from": "free Al2Cl6's Cl bonded to Al", "eV": {"r²SCAN": -2.06, "RPBE": -2.23, "PBEsol": -2.06}, "initial-state_part_in_r²SCAN_eV": 0.44, "final-state_part_in_r²SCAN_eV": -2.5}], "in_r²SCAN": {"bader_charge_without_and_with_the_hole_e": [-0.76, -0.08], "species'_gain_of_bader_electrons_with_the_hole": 0.45, "correction_for_the_hole's_images_already_included_eV": -0.05}}, {"line": "Al 2p3/2", "atom": "Al4", "which_is": "Al in Al2Cl6, bonded to 4 Cl", "atoms_like_it_with_itself": 1, "bond_lengths_ang": {"Cl": [2.08, 2.16, 2.17, 2.24]}, "height_over_the_clean_face's_outermost_heavy_atom_ang": 3.6, "binding_energy_eV": {"r²SCAN": 75.4, "RPBE": 75.19, "PBEsol": 75.02}, "shifts": [{"from": "free Al2Cl6's Al bonded to 4 Cl", "eV": {"r²SCAN": -2.36, "RPBE": -2.53, "PBEsol": -2.37}, "initial-state_part_in_r²SCAN_eV": -0.48, "final-state_part_in_r²SCAN_eV": -1.88}], "in_r²SCAN": {"bader_charge_without_and_with_the_hole_e": [2.38, 2.4], "species'_gain_of_bader_electrons_with_the_hole": 0.63, "correction_for_the_hole's_images_already_included_eV": -0.09}}, {"line": "Cl 2p3/2", "atom": "Cl5", "which_is": "Cl in Al2Cl6, bonded to Al", "atoms_like_it_with_itself": 1, "bond_lengths_ang": {"Al": [2.08]}, "height_over_the_clean_face's_outermost_heavy_atom_ang": 5.6, "doubt": "With a hole in every cell the work function is under 2 eV, so the species probably draws too many electrons. In one such test, putting the holes twice as far apart cut those by 30%, and the line by 0.11 eV. The hole draws much of an electron from the slab, although it lies over 4 Å above the surface. That state may be weak in a spectrum, whose main line would then lie higher.", "binding_energy_eV": {"r²SCAN": 199.37, "RPBE": 199.38, "PBEsol": 199.29}, "shifts": [{"from": "free Al2Cl6's Cl bonded to Al", "eV": {"r²SCAN": -1.93, "RPBE": -2.07, "PBEsol": -1.94}, "initial-state_part_in_r²SCAN_eV": -0.62, "final-state_part_in_r²SCAN_eV": -1.31}], "in_r²SCAN": {"bader_charge_without_and_with_the_hole_e": [-0.78, -0.02], "species'_gain_of_bader_electrons_with_the_hole": 0.6, "correction_for_the_hole's_images_already_included_eV": -0.45}}, {"line": "Cl 2p3/2", "atom": "Cl6", "which_is": "Cl in Al2Cl6, bonded to Al", "atoms_like_it_with_itself": 1, "bond_lengths_ang": {"Al": [2.18]}, "height_over_the_clean_face's_outermost_heavy_atom_ang": 2.8, "binding_energy_eV": {"r²SCAN": 198.43, "RPBE": 198.45, "PBEsol": 198.42}, "shifts": [{"from": "free Al2Cl6's Cl bonded to Al", "eV": {"r²SCAN": -2.87, "RPBE": -3.0, "PBEsol": -2.81}, "initial-state_part_in_r²SCAN_eV": -0.24, "final-state_part_in_r²SCAN_eV": -2.63}], "in_r²SCAN": {"bader_charge_without_and_with_the_hole_e": [-0.76, -0.07], "species'_gain_of_bader_electrons_with_the_hole": 0.59, "correction_for_the_hole's_images_already_included_eV": -0.04}}, {"line": "Cl 2p3/2", "atom": "Cl7", "which_is": "Cl in Al2Cl6, bonded to 2 Al", "atoms_like_it_with_itself": 1, "bond_lengths_ang": {"Al": [2.24, 2.34]}, "height_over_the_clean_face's_outermost_heavy_atom_ang": 3.6, "binding_energy_eV": {"r²SCAN": 200.09, "RPBE": 200.03, "PBEsol": 199.97}, "shifts": [{"from": "free Al2Cl6's Cl bonded to 2 Al", "eV": {"r²SCAN": -2.58, "RPBE": -2.72, "PBEsol": -2.55}, "initial-state_part_in_r²SCAN_eV": -0.7, "final-state_part_in_r²SCAN_eV": -1.88}], "in_r²SCAN": {"bader_charge_without_and_with_the_hole_e": [-0.84, -0.11], "species'_gain_of_bader_electrons_with_the_hole": 0.65, "correction_for_the_hole's_images_already_included_eV": -0.11}}, {"line": "Cu 2p3/2", "atom": "Cu8", "which_is": "surface Cu bonded to 9 Cu, and to Al of the species", "atoms_like_it_with_itself": 3, "bond_lengths_ang": {"Cu": "2.44 to 2.53", "species Al": [2.62]}, "height_over_the_clean_face's_outermost_heavy_atom_ang": 0.0, "binding_energy_eV": {"r²SCAN": 932.79, "RPBE": 932.79, "PBEsol": 932.79}, "shifts": [{"from": "the substrate's own line", "eV": {"r²SCAN": -0.01, "RPBE": -0.02, "PBEsol": -0.02}, "initial-state_part_in_r²SCAN_eV": -0.03, "final-state_part_in_r²SCAN_eV": 0.02}], "in_r²SCAN": {"bader_charge_without_and_with_the_hole_e": [-0.12, 0.39], "range_of_the_like_atoms'_initial-state_shifts_from_this_one_eV": [-0.01, 0.12], "correction_for_the_hole's_images_already_included_eV": 0.0}}, {"line": "Cu 2p3/2", "atom": "Cu9", "which_is": "surface Cu bonded to 9 Cu, and to Cl of the species", "atoms_like_it_with_itself": 3, "bond_lengths_ang": {"Cu": "2.52 to 2.55", "species Cl": [2.56]}, "height_over_the_clean_face's_outermost_heavy_atom_ang": 0.1, "binding_energy_eV": {"r²SCAN": 932.6, "RPBE": 932.59, "PBEsol": 932.58}, "shifts": [{"from": "the substrate's own line", "eV": {"r²SCAN": -0.2, "RPBE": -0.22, "PBEsol": -0.23}, "initial-state_part_in_r²SCAN_eV": -0.33, "final-state_part_in_r²SCAN_eV": 0.13}], "in_r²SCAN": {"bader_charge_without_and_with_the_hole_e": [0.09, 0.58], "range_of_the_like_atoms'_initial-state_shifts_from_this_one_eV": [-0.07, 0.03], "correction_for_the_hole's_images_already_included_eV": 0.0}}], "agreement_of_the_functionals": {"shifts_whose_sign_they_agree_on": 8, "shifts_whose_sign_they_disagree_on": 0, "other_shifts_within_0.1_eV_of_zero_in_one_or_more": 1, "their_mean_span": "0.14 eV, or 7% of the shifts' mean size"}, "clean_face's_top_atoms'_binding_energies_in_r²SCAN_eV": ["Cu bonded to 9 Cu, 0.0 Å deep: 932.48", "Cu bonded to 12 Cu, 2.0 Å deep: 932.77"], "structure": {"about": "In Å, with z along the outward normal. The atoms with lines are numbered, and the rest of the species and the slab's nearest atoms follow.", "cell_ang": [[10.07, 0.0, 0.0], [-5.035, 8.721, 0.0], [0.0, 0.0, 22.0]], "atoms": ["Al1 0.00 0.00 0.00", "Cl2 -1.77 1.18 0.58", "Cl3 4.20 2.83 0.44", "Al4 2.33 2.81 1.53", "Cl5 2.55 3.39 3.51", "Cl6 -0.22 -2.04 0.72", "Cl7 1.61 0.68 1.55", "Cu8 1.40 -0.80 -2.07", "Cu9 3.94 3.53 -2.01", "Cl 0.88 3.95 0.42", "Cu 0.19 1.32 -2.11", "Cu 2.67 1.34 -2.09", "Cu -1.10 -0.83 -2.16", "Cu 1.41 -2.28 -4.09", "Cu 2.68 -0.10 -4.12", "Cu 2.68 4.24 -4.07", "Cu 5.18 4.26 -4.08", "Cu 3.92 -0.82 -2.08", "Cu 0.17 -0.11 -4.16", "Cu 2.67 -2.99 -2.08", "Cu 1.39 3.54 -2.02", "Cu 5.20 1.33 -2.09", "Cu 6.46 3.55 -2.09", "Cu 5.19 5.72 -2.02", "Cu 3.94 2.08 -4.10", "Cu 2.67 5.73 -2.11", "Cu -2.35 1.35 -1.94", "Cu 5.17 -2.97 -2.10", "Cu 8.94 3.55 -2.11", "Cu 1.43 2.09 -4.10", "Cu -1.09 -2.29 -4.12", "Cu 3.93 -2.28 -4.12", "Cu 6.47 2.07 -4.07"]}, "run_times": ["the ground state of a slab in VASP, in PBEsol and then RPBE and then r²SCAN (72 atoms): 2,024 s on 16 vCPUs (Intel Xeon).", "a core hole of a slab in VASP, in PBEsol and then RPBE and then r²SCAN, 9 runs (72 atoms): 1,499 to 2,257 s each on 16 vCPUs (AMD EPYC, Intel Xeon)."]}